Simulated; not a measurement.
{"formula": "MgTiO3", "space_group": "R-3", "property": "the optical frequencies, with the atoms that move in each", "method": {"name": "lattice dynamics at Γ, starting from the crystal as relaxed in revTPSS", "program": "VASP 6.6.1", "run_in": "revTPSS", "as_run": ["VASP calculated the vibrations at Γ from displacements in revTPSS, for the relaxed crystal."], "in_general": "The harmonic frequencies at the zone centre of the primitive cell are calculated in the ground state's own method and magnetic order, for a metal or an insulator. They leave out the longitudinal shift, anharmonicity and the rest of the zone, so they can't show that a crystal is stable. Against 15 or more crystals' measurements, r²SCAN's and HSE06's highest frequency was typically 2 or 3% off, more if soft. Our DFT code gives the force constants, or VASP the forces on displaced atoms, from which our own scripts take them. The scripts impose the crystal's symmetry and the acoustic sum rule, and find the modes."}, "notes": ["VASP calculated the vibrations at Γ from displacements in revTPSS, for the relaxed crystal."], "structure": {"cell": {"a": 5.074, "c": 13.904}, "sites": [["Mg", "6c", 0, 0, 0.145], ["Ti", "6c", 0, 0, 0.3558], ["O", "18f", 0.0184, 0.3723, 0.92]], "relaxed_in": "revTPSS", "starting_structure": "a measured one from the Crystallography Open Database"}, "values": {"lowest_optical_vibration_at_Γ_in_cm⁻¹": 223, "highest_vibration_at_Γ_without_the_longitudinal_shift_in_cm⁻¹": 698}, "notes_on_the_results": {"notes": ["Optical vibrations at Γ in cm⁻¹, each with the element that has the largest share of its kinetic energy: 223 (76% Ti), 266 (×2, 41% O), 278 (×2, 89% O), 299 (72% Mg), 299 (59% O), 316 (×2, 50% Ti), 319 (×2, 52% Mg), 348 (×2, 53% Mg), 384 (95% O), 401 (45% O), 436 (×2, 92% O), 475 (×2, 64% O), 485 (98% O), 499 (63% O), 540 (×2, 86% O), 635 (×2, 84% O), 694 (93% O), 698 (99% O). In a polar crystal these are the transverse frequencies.", "Each element's frequency in cm⁻¹, if one of its atoms moved in every primitive cell, all in step, with the other atoms held, as a root mean square over sites and directions: Mg 317, Ti 347 and O 461. The root mean square of all the frequencies at Γ, with the three acoustic ones as zero, is 415 cm⁻¹."]}, "run_times": {"this_calculation": ["VASP, revTPSS forces in one displaced cell for Γ phonons, 10 runs (10 atoms, 98 k-points): 88 s to 1.9 min each on 16 vCPUs, summing to 16 min."]}}